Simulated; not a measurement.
{"formula": "KCo2ScCl8", "space_group": "C2/m", "property": "effective masses", "method": {"name": "r²SCAN+U+rVV10 without spin–orbit coupling or phonons, as the bare bands' conductivity masses, averaged over each edge's carriers at 300 K", "program": "The DFT code and BoltzTraP2 26.3.1"}, "notes": ["A carrier's mass is the harmonic mean over directions.", "The distance to the next band is the least at one k-point, among the states within 0.1 eV of the edge.", "The masses are averaged over magnetic domains.", "The moments are held in their order, which a real crystal may have lost at 300 K. Another order, even of nearly the same energy, can halve or double a heavy mass.", "Values are capped at 50 mₑ. A heavier mass is only rough, and the interpolation's noise can make it far too light.", "These masses can depend strongly on the U, and with the same U two codes differed by a quarter in one of our tests. Real carriers in such a crystal may hop as small polarons, which are left out.", "The remaining notes are on the crystal's structure and ground state.", "In our tests on five chlorides and bromides, the gap in r²SCAN with a U was up to 1.5 eV too narrow.", "r²SCAN+U+rVV10 can choose the wrong magnetic order, or give one to a crystal that really has none."], "caution": "Some of these results are doubtful; see the notes after them.", "structure": {"cell": {"a": 10.017, "b": 7.112, "c": 8.871, "beta": 97.28}, "sites": [["K", "2a", 0, 0, 0], ["Co", "4i", 0.3872, 0, 0.7198], ["Sc", "2c", 0, 0, 0.5], ["Cl", "4i", 0.2452, 0, 0.4947], ["Cl", "4i", 0.3104, 0, 0.9417], ["Cl", "8j", 0.0274, 0.243, 0.7056]], "relaxed_in": "r²SCAN+U+rVV10 (U = 2.3 eV on Co)", "starting_structure": "a calculated one from the Alexandria database"}, "values": {"electron_mass_mₑ": 24, "electron_masses_by_direction_mₑ": {"along b": 18, "at 13° from a": 21, "at 13° from the normal to the ab plane": 47}, "electron_density_of_states_mass_mₑ": 9.8, "effective_density_of_conduction_states_at_300_K_per_cm3": 7.7e+20, "distance_to_the_next_conduction_band_of_its_spin_eV": 0.01, "hole_mass_mₑ": 12, "hole_masses_by_direction_mₑ": {"along b": 7.0, "along c": 12, "normal to the bc plane": "over 50"}, "hole_density_of_states_mass_mₑ": 10, "effective_density_of_valence_states_at_300_K_per_cm3": 8.2e+20, "distance_to_the_next_valence_band_of_its_spin_eV": 0.04}, "ground_state": {"method": "r²SCAN+U+rVV10", "program": "dft", "energy_above_hull_meV_per_atom": 77, "magnetic_order": "antiferromagnetic"}, "notes_on_the_results": {"notes": ["Holes: 6.96 mₑ along b, 11.8 along c and 77 normal to the bc plane, with a harmonic mean of 12.4. Their density-of-states mass, with all bands and valleys, is 10.2 mₑ. At the edge's own wavevector, the next band of its spin lies 0.20 eV lower. Among the states within 0.1 eV of the edge, that vertical distance falls to about 0.04 eV.", "The magnetic cell is twice as large as the crystal's primitive cell. That folds the bands, so the next band can be the same one, brought from another wavevector."], "on_the_method": {"known_error": "We have no test on magnets or on bands as narrow as its electrons' and holes', whose masses depend strongly on the functional and the U, and whose real carriers often hop as small polarons."}}, "run_times": {"this_property": ["r²SCAN+U+rVV10 single point with band energies, 5 runs (24 atoms, 72 k-points, spin-polarised): from 46 s (bands at 1 k-point) to 3.3 min (bands at 320 k-points) on 16 vCPUs (Intel Xeon), summing to 8.8 min.", "BoltzTraP2, band interpolation and Boltzmann transport (24 atoms, 28 bands, 271 irreducible k-points): 8 s on 4 vCPUs (Intel Xeon).", "Together these used 2.4 vCPU-hours."]}}